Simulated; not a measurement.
{"formula": "Fe5Al3", "space_group": "Cmmm", "property": "orbital make-up of the electronic states", "method": {"name": "r²SCAN, with Löwdin's projections of the states", "program": "our DFT code", "known_error": "In our tests on 61 crystals, our DFT code and VASP agreed within 0.05 eV on a centre and 1 point on a share nine times in ten, but another choice of orbitals often changes a share by 10 to 60% of itself, and typically moves a centre by 0.1 eV, or by 0.3 for an early metal's d and 0.7 for a metal's p."}, "notes": ["Our DFT code projects the states on free atoms' orbitals, made orthogonal by Löwdin's method, and our own script averages over energy, so counts and shares are approximate.", "A shell's centre is the mean energy of the middle 80% of its filled states, over all its element's atoms, and its marks are the means around their 10% and 90% points. Its count includes its share of the bonds, so a formally empty shell has one too.", "Energies are from the Fermi level, and states are counted down to −12 eV, or −17 for Al 3p. A shell may have gaps between its marks, so its centre is a mean and needn't be a level. Weight in a distant band can pull a mark far out, and the centre too.", "Densities of states are of both spins, and are converged to about 5%, except beside narrow peaks and in dips. Those at the Fermi level are averaged over about 0.1 eV, so beside a steep edge they take in its tail.", "The rest of the states lies in shells that aren't named, such as most elements' outer s, or in no orbital, as between the atoms. Most metals' empty p shells aren't projected on, so their neighbours' counts and shares take in part of that weight.", "The remaining notes are on the crystal's structure and ground state.", "r²SCAN puts the magnetic metals Cr, Fe and Co too low in energy beside many of their compounds, so one that has been made can seem unstable, most of all where that element is among its competing phases.", "r²SCAN can give a metal moments that are too large, or that the real one lacks, and can choose the wrong order."], "values": {"filled_shells": {"Fe 3d": {"electrons_per_atom": 6.8, "centre_eV": -2.69, "lower_mark_eV": -4.6, "upper_mark_eV": -0.9}, "Al 3p": {"electrons_per_atom": 2.6, "centre_eV": -4.0, "lower_mark_eV": -7.6, "upper_mark_eV": -1.2}}, "states_at_the_fermi_level_per_eV_per_atom": 0.66, "mean_states_per_eV_per_atom_in_ranges_from_the_fermi_level": {"−1.5 to 0 eV": 0.71, "−0.3 to 0 eV": 0.54, "0 to 0.3 eV": 0.75, "0 to 1.5 eV": 0.61}, "shares_at_the_fermi_level_percent": {"Fe 3d": 76, "Al 3p": 13, "the rest": 10}, "states_at_the_fermi_level_per_eV_per_atom_of_its_element": {"Fe 3d": 0.81, "Al 3p": 0.24}}, "structure": {"cell": {"a": 5.395, "b": 8.638, "c": 4.305}, "sites": [["Fe", "2a", 0, 0, 0], ["Fe", "4e", 0.25, 0.25, 0], ["Fe", "4h", 0.2557, 0, 0.5], ["Al", "2b", 0.5, 0, 0], ["Al", "4j", 0, 0.2426, 0.5]], "relaxed_in": "r²SCAN", "starting_structure": "a calculated one from the Alexandria database"}, "ground_state": {"method": "r²SCAN", "program": "our DFT code", "energy_above_hull_meV_per_atom": 82, "magnetic_order": "ferromagnetic"}, "notes_on_the_results": {"notes": ["Within 1.5 eV of the Fermi level the density of states, per eV and atom and averaged over about 0.1 eV, is highest (1.03) at −0.90 eV. Within 1.5 eV of the Fermi level it is lowest (0.40) at +1.25 eV.", "The remaining notes are on the crystal's structure and ground state.", "Another structure of this formula, one built by analogy with a form of Ni₅Al₃, in space group Cmmm too, with much the same sites, lies 33 meV per atom below the crystal."]}, "run_times": {"this_property": ["Our DFT code, r²SCAN single point with density of states (8 atoms, 8×8×8 k-mesh, 2,940-point k-mesh for the density of states, spin-polarised): 36 s on 16 vCPUs (AMD EPYC)."]}}